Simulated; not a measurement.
{"formula": "MgTe2O5", "space_group": "Pbcn", "property": "point defect", "of": {"defect": "N on O's site", "site": ["O", "4c", 0, 0.4372, 0.25]}, "method": {"name": "r²SCAN supercell at one k-point, searched from several starting structures in PBEsol, relaxed in VASP, given its energies by single points in our DFT code, corrected for its size, and set against HSE06's band edges", "program": "VASP 6.6.1 for the supercells' structures, with our DFT code for their energies, our DFT code for the band edges and the permittivity, and pydefect 0.10.1 for the correction", "known_error": "Twenty-four acceptors' levels were 0.26 eV from measured ones on average, and mostly too deep, and localised holes were up to 0.8 eV too deep; formation energies were 0.5 eV off for Schottky and Frenkel pairs, nearly all in halides, and a like calculation of neutral oxygen vacancies was 0.8 eV off. All those tests but the oxygen vacancies' had VASP's energies for the supercells, and not our DFT code's. The cells weren't relaxed again in our DFT code, which would usually change the energies only slightly."}, "notes": ["Charges from +1 to −1 were calculated, in a supercell of 128 atoms whose images lie 12.9 Å apart. There, at one mean-value k-point, away from Γ, VASP relaxed twelve defect structures with PBEsol, and then, with r²SCAN, the best at each charge that the defect held. A relaxation stops, often at its first step in the second functional, once it is predicted to gain under 4 meV more in the first or 8 meV in the second, and that gain is counted. One that runs out of steps may have up to 50 meV left. The size correction (after Kumagai and Oba) uses a static permittivity of 8 to 21 by axis. Of three sites it is on the one that is lowest at a charge of −1, by 0.34 and 0.95 eV in PBEsol. Its other charges were started only there, and on another site its levels may differ.", "N₂ and O₂ are taken as no richer than at 1000 K and 1 bar, and all else is at 0 K.", "The remaining notes are on the crystal's structure and ground state.", "The gap in r²SCAN is typically 20 to 30% too narrow, by our tests."], "caution": "Some of these results are doubtful; see the notes after them.", "values": {"host_band_gap_eV": 3.37, "stable_charges": [0, -1], "further_charges_may_be_stable": true, "transition_levels": [{"charges": "0/-1", "above_valence_band_eV": 0.57, "below_conduction_band_eV": 2.8}], "formation_energy_with_fermi_level_at_valence_band_top_eV": {"0": 3.69, "-1": 4.25}, "formation_energy_with_fermi_level_in_mid_gap_eV": 2.57, "growth_for_these_energies": {"favours_the_defect": "most", "chemical_potentials_from_elements_at_0_K_eV": {"N": -1.03, "O": -1.59}, "in_equilibrium_with": ["the phases into which the crystal would decompose, in its place", "N₂ gas at 1000 K and 1 bar", "elemental Te", "solid TeO₂ from the Materials Project"]}, "unpaired_electrons": {"0": 1, "-1": 0}}, "structure": {"cell": {"a": 7.291, "b": 10.697, "c": 5.988}, "sites": [["Mg", "4c", 0, 0.0574, 0.25], ["Te", "8d", 0.1347, 0.3455, 0.009], ["O", "4c", 0, 0.4372, 0.25], ["O", "8d", 0.1485, 0.066, 0.5504], ["O", "8d", 0.1897, 0.2051, 0.1832]], "relaxed_in": "r²SCAN", "starting_structure": "a measured one from the Crystallography Open Database"}, "ground_state": {"method": "r²SCAN", "program": "our DFT code", "energy_above_hull_meV_per_atom": 10, "magnetic_order": "none"}, "notes_on_the_results": {"notes": ["Aligned by the mean electrostatic potential, HSE06's valence-band top lies 0.41 eV below r²SCAN's, and its conduction-band bottom 0.24 eV above r²SCAN's, whose gap is 2.72 eV with the supercell's settings. These values leave out spin–orbit coupling, which narrows the ground state's gap by 0.05 eV. Unless it is said below, a deep level stays put while those edges move, so its depth changes by that edge's shift.", "The formation energies and levels are from single points in our DFT code with r²SCAN, at the same k-point, on the structures that VASP relaxed: the perfect cell's and the defect's at charges of +1, 0 and −1, and also as the trapped hole distorts it. The elements' energies are our DFT code's too, as the chemical potentials are. The structures, the spins, the orbitals that decide which states count and the relaxation that follows a capture are VASP's. So are r²SCAN's own gap and band edges above.", "At the level (0/−1) the hole is localised on a single N (one with 2 Te neighbours), though it is at the point of spreading. Its energy is taken from the orbital that it empties, in the distorted cell with that orbital filled, since r²SCAN would spread it out, and moves with the valence-band top from r²SCAN to HSE06. In our tests holes that spread this far over their neighbours came out 0.2 to 0.3 eV too deep in a cell of the usual size. It isn't known whether the defect can turn positive, since no starting structure put a second hole into the first one's distortion.", "At a charge of −1, it has 2 Te at 1.98 Å, where O had 2 Te at 2.00 Å. At a charge of 0 the defect has the localised hole. 28% of its orbital is on one N, with 15% in all on two Te nearby. The N's 2 bonds to Te, of 1.98 Å, lengthen by 0.02 Å.", "These energies put the crystal 11 meV per atom above its competing phases of other formulas, which is within the functional's error, so it is taken as level with them, which narrows the chemical potentials' range or fixes them.", "The following capture's numbers are only for information, and aren't settled, since the carrier is loosely trapped, and in GaN such a one's emission came out 0.8 eV too low. At a charge of 0 the defect can capture an electron from the conduction-band bottom, which frees 2.80 eV. The atoms then move, by 2.0 amu^½ Å in mass-weighted distance, and give 0.51 eV to phonons, so the emission peaks at 2.29 eV. Of that relaxation, 0.26 eV is the correction for the cell's size, mostly for the ions' polarisation beyond it. The motion and its forces are only those within the cell. By the forces that set off that motion, the phonons' mean energy is 55 meV, and so the Huang–Rhys factor is 9.2. That makes the band 0.39 eV wide at half its height in the cold, and 0.44 eV at 300 K. The two states' parabolas cross 2.6 eV up, which is the classical barrier to capture without light. Any error in HSE06's gap passes into these energies.", "With the Fermi level at the valence-band top, the formation energy is 4.87 eV at a charge of +1. By these runs that charge is never stable, and in a larger cell the defect may not keep it.", "Only the nearest neighbours are listed, so longer bonds may be left out. HSE06 often makes so wide a gap too narrow, by a few tenths of an eV or, in the widest, by over 2 eV, so levels may lie further from one edge or both than is given, and one just inside the true gap may be missed. The edges' error also passes into the formation energies of charged states, and of those with a shallow or localised carrier."]}, "run_times": {"this_property": ["Our DFT code, r²SCAN single point (32 atoms, 24 k-points): 17 s on 4 vCPUs (AMD EPYC).", "Our DFT code, HSE06 single point with band energies (32 atoms, 24 k-points, bands at 1 k-point): 3.0 min on 16 vCPUs (AMD EPYC).", "Our DFT code, r²SCAN single point with band energies (32 atoms, 54 k-points, bands at 4 k-points): 11 s on 16 vCPUs (AMD EPYC).", "Our DFT code, r²SCAN DFPT Γ-point phonons, permittivity and Born charges with their ground state (32 atoms, 36 k-points, further k-points of its own for the field's response): 3.0 min on 16 vCPUs (Intel Xeon).", "pydefect, finite-size charge corrections, 15 runs: 2 to 4 s each on 4 vCPUs, summing to 43 s.", "Our DFT code, r²SCAN single point, 5 runs (128 atoms, 1 k-point): from 64 s (charged cell) to 3.5 min (spin-polarised) on 4 vCPUs (Intel Xeon), summing to 9.0 min.", "Our DFT code, r²SCAN single point with band energies (32 atoms, 54 k-points, bands at 14 k-points): 32 s on 4 vCPUs (Intel Xeon).", "Its runs, timed or not, include those on the perfect crystal, and any on an element, but not those behind its hull of competing phases."]}}